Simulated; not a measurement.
{"formula": "(N2H5)(H2PO4)", "space_group": "P2_12_12_1", "property": "band gap", "method": {"name": "HSE06, without phonons or spin–orbit coupling, but for the values that name the coupling", "program": "dft", "known_error": "In our tests on crystals of molecules or rare-gas atoms, HSE06's gap was 2 to 4.6 eV narrower than our G₀W₀'s and 3.8 narrower than one measured band gap, though 0.3 above one edge of absorption."}, "notes": ["Coordinates of k are in the reciprocal axes of the conventional cell."], "structure": {"cell": {"a": 5.577, "b": 7.738, "c": 10.419}, "sites": [["P", "4a", 0.0927, 0.1845, 0.1512], ["O", "4a", 0.1378, 0.0761, 0.2758], ["O", "4a", 0.1904, 0.6885, 0.3598], ["O", "4a", 0.1897, 0.3653, 0.1732], ["O", "4a", 0.2017, 0.0962, 0.0349], ["N", "4a", 0.0488, 0.6503, 0.9068], ["N", "4a", 0.0943, 0.3058, 0.5953], ["H", "4a", 0.0054, 0.9871, 0.2962], ["H", "4a", 0.02, 0.9077, 0.917], ["H", "4a", 0.0635, 0.0468, 0.5722], ["H", "4a", 0.1375, 0.6304, 0.8204], ["H", "4a", 0.1637, 0.3159, 0.6856], ["H", "4a", 0.1798, 0.6631, 0.9798], ["H", "4a", 0.2452, 0.7739, 0.429]], "relaxed_in": "r²SCAN+rVV10", "starting_structure": "a measured one from the Crystallography Open Database"}, "values": {"band_gap_eV": 7.47, "gap_type": "indirect, but nearly direct", "valence_top_at": "zone-boundary point k = (0, 0, 0.5)", "conduction_bottom_at": "Γ", "least_direct_gap_eV": 7.48, "least_direct_gap_at": "Γ", "band_gap_with_spin_orbit_eV": 7.47}, "ground_state": {"method": "r²SCAN+rVV10", "program": "dft", "energy_above_hull_meV_per_atom": 106, "band_gap_eV": 6.15, "magnetic_order": "none"}, "notes_on_the_results": {"notes": ["Spin–orbit coupling doesn't change the gap in r²SCAN on this structure, and so is taken not to change HSE06's."]}, "run_times": {"this_property": ["HSE06 single point with band energies (56 atoms, 18 k-points, bands at 7 k-points): 38 s on 16 vCPUs (AMD EPYC).", "r²SCAN single point (56 atoms, 24 k-points): 24 s on 4 vCPUs (AMD EPYC).", "r²SCAN single point (56 atoms, 90 k-points): 11 s on 16 vCPUs (AMD EPYC).", "r²SCAN single point with band energies, 2 runs (56 atoms, 24 k-points): 15 s (bands at 29 k-points) and 29 s (bands at 58 k-points) on 16 vCPUs (AMD EPYC).", "r²SCAN+SOC single point with band energies (56 atoms, 24 k-points, with a search for the band edges over many further k-points): 97 s on 16 vCPUs (AMD EPYC).", "Together these used 52 vCPU-minutes.", "Of these, the runs added for a study of the band edges with spin–orbit coupling (methods run: r²SCAN, r²SCAN+SOC) used 42 vCPU-minutes.", "A calculation may also rest on runs that weren't added for it."]}}